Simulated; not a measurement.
{"formula": "CsRbGa3", "space_group": "I4/mmm", "property": "spin–orbit splittings at the band edges", "method": {"name": "r²SCAN with spin–orbit coupling", "program": "dft", "known_error": "In our tests on 11 semiconductors with no atom heavier than tellurium, r²SCAN's split-off energies were typically 5% under the measured ones (in Carrier and Wei, arXiv:cond-mat/0403409), while its gaps are usually too narrow, and its spin splittings have had only one test against measurement (Sakano et al., arXiv:1205.3005)."}, "notes": ["The bands, and so the gap, were made self-consistent with spin–orbit coupling, with no atom moved.", "The crystal has an inversion, which with time reversal keeps every level twofold, so no band's spins are split.", "Coordinates of k are in the reciprocal axes of the conventional cell."], "caution": "The crystal's structure or ground state is in some doubt; see the notes after the results.", "structure": {"cell": {"a": 6.192, "c": 16.038}, "sites": [["Cs", "4d", 0, 0.5, 0.25], ["Rb", "4e", 0, 0, 0.3926], ["Ga", "4e", 0, 0, 0.1265], ["Ga", "8i", 0.2937, 0, 0]], "relaxed_in": "r²SCAN", "starting_structure": "a calculated one from the Open Quantum Materials Database"}, "values": {"r²SCAN_gap_without_the_coupling_eV": 0.12, "r²SCAN_gap_with_the_coupling_eV": 0.12, "valence_top_at": "zone-boundary point k = (0.5, 0.5, 0)", "conduction_bottom_at": "Γ", "valence_spin_splitting_meV": 0, "valence_spin_splitting_coefficient_α_eV_Å": 0, "conduction_spin_splitting_meV": 0, "conduction_spin_splitting_coefficient_α_eV_Å": 0}, "ground_state": {"method": "r²SCAN", "program": "dft", "energy_above_hull_meV_per_atom": 5, "magnetic_order": "none"}, "notes_on_the_results": {"notes": ["Without the coupling, neither edge is a threefold level that lies clear of the other bands, so no split-off energy is given.", "The remaining notes are on the crystal's structure and ground state.", "In r²SCAN, a gap as narrow as this crystal's is often half the real one, or less."]}, "run_times": {"this_property": ["r²SCAN+SOC single point with band energies (10 atoms, 75 k-points, with a search for the band edges over many further k-points): 19 s on 16 vCPUs (Intel Xeon)."]}}